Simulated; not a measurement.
{"formula": "La2SiO5", "space_group": "P2_1/c", "property": "point defect", "of": {"defect": "Al on Si's site"}, "method": {"name": "HSE06 supercell at one k-point, with the atoms held where r²SCAN left them after a search in PBEsol, and corrected for its size", "program": "VASP 6.6.1, with our DFT code for the band gap and the permittivities, and pydefect 0.10.1 for the correction", "known_error": "Only two deep acceptors' levels were checked, which were 0.06 and 0.13 eV deeper than measured; it binds localised holes less deeply than our study in r²SCAN, by up to 2 eV in the widest gaps."}, "notes": ["Charges from +1 to −1 were calculated, in a supercell of 64 atoms whose images lie 9.7 Å apart. There, at one mean-value k-point, away from Γ, VASP relaxed eight defect structures with PBEsol, and then, with r²SCAN, the best at each charge that the defect held. A relaxation stops, often at its first step in the second functional, once it is predicted to gain under 4 meV more in the first or 8 meV in the second, and that gain is counted. One that runs out of steps may have up to 50 meV left. The size correction (after Kumagai and Oba) uses a static permittivity of 13.3 to 15.9 by axis.", "This Al has no valence electron left to give once the defect's charge is −1, so at +1 the further holes are on the host's atoms, some of which may have formed a new bond. Only the nearest neighbours are listed, so longer bonds may be left out.", "The remaining notes are on the crystal's structure and ground state.", "The gap in r²SCAN is typically 20 to 30% too narrow, by our tests."], "caution": "Some of these results are doubtful; see the notes after them.", "values": {"host_band_gap_eV": 6.24, "stable_charges": null, "transition_levels": [{"charges": "+1/0", "above_valence_band_eV": null, "below_conduction_band_eV": null}, {"charges": "0/-1", "above_valence_band_eV": null, "below_conduction_band_eV": null}]}, "structure": {"cell": {"a": 9.307, "b": 7.591, "c": 7.023, "beta": 108.86}, "sites": [["La", "4e", 0.0106, 0.125, 0.233], ["La", "4e", 0.3895, 0.1566, 0.0947], ["Si", "4e", 0.299, 0.5755, 0.0421], ["O", "4e", 0.112, 0.1269, 0.9531], ["O", "4e", 0.1207, 0.6313, 0.9944], ["O", "4e", 0.2916, 0.0725, 0.3674], ["O", "4e", 0.3656, 0.0372, 0.7515], ["O", "4e", 0.4087, 0.7412, 0.0529]], "relaxed_in": "r²SCAN", "starting_structure": "a calculated one from the Materials Project"}, "ground_state": {"method": "r²SCAN", "program": "our DFT code", "energy_above_hull_meV_per_atom": 0, "magnetic_order": "none"}, "notes_on_the_results": {"notes": ["VASP then ran HSE06 on four of the defect's structures and on the perfect cell, with the atoms held. Those are the states that were stable in r²SCAN or might become so, and the hybrid hasn't tested any other charge. The valence-band top is the perfect cell's highest level, moved by r²SCAN's step from its k-point to the true top, and the gap of 6.2 eV is HSE06's by our DFT code.", "As the Fermi level rises through the gap, the defect's charge seems to go from +1 to 0, then −1. (+1/0) isn't settled: at a charge of 0, the study in r²SCAN, with self-interaction taken out, traps its hole, and the hybrid binds it less than that study does, and by under 0.6 eV if at all, on a structure from that study. The charge of +1 may not be stable at all, since the state at a charge of 0 may lie lower. (0/−1) isn't settled: at a charge of 0, the study in r²SCAN, with self-interaction taken out, traps its hole, and the hybrid binds it less than that study does, and by under 0.6 eV if at all, on a structure from that study. Whatever that state's energy, the charges +1 and −1 cross 0.36 eV above the valence-band top and 5.88 eV below the conduction-band bottom, so the acceptor level is at least that deep.", "Counting from the valence-band top, the study from r²SCAN's energies, in the same gap, has (0/−1) at 0.97 eV. That study's energy at a charge of 0 isn't plain r²SCAN's, whose self-interaction tends to spread a carrier. The trapped hole's energy is taken from its orbital, as calculated in the same structure without that carrier.", "At a charge of −1, it has 4 O at 1.73 to 1.77 Å, where Si had 4 O at 1.61 to 1.65 Å. At a charge of +1, it has 4 O at 1.68 to 1.77 Å, where Si had 4 O at 1.61 to 1.65 Å, and lies 0.3 Å off the site, and one O atom has moved 0.9 Å off its site.", "With self-interaction taken out, the study in r²SCAN traps a hole 0.97 eV from the valence-band top, at a charge of 0. Methods can differ by half an eV or more on such a carrier, even on one structure.", "Much of the conduction-band bottom lies on La, whose 4f levels r²SCAN misplaces, so the defect's levels are less sure than usual.", "These further numbers aren't settled. A state at a charge of 0 isn't counted, since a carrier is bound less than in r²SCAN with its self-interaction taken out. If it is counted, then by HSE06's own states, at +1, 0 and −1, (+1/0) lies 0.26 eV above the valence-band top, and (0/−1) lies 0.46 eV above the valence-band top.", "No starting structure put a second hole into the first one's distortion, so a state with two may lie lower than any here, which would deepen its level or add one.", "HSE06 often makes so wide a gap too narrow, by a few tenths of an eV or, in the widest, by over 2 eV, so levels may lie further from one edge or both than is given, and one just inside the true gap may be missed.", "The remaining notes are on the crystal's structure and ground state.", "Learned potentials relaxed some other structures of this formula and put them higher, and DFT didn't calculate them, so one may still be lower."]}, "run_times": {"this_property": ["Our DFT code, r²SCAN single point (32 atoms, 24 k-points): 11 s on 4 vCPUs (AMD EPYC).", "Our DFT code, HSE06 single point with band energies (32 atoms, 12 k-points, bands at 4 k-points): 3.3 min on 16 vCPUs (AMD EPYC).", "Our DFT code, r²SCAN single point with band energies (32 atoms, 54 k-points, bands at 4 k-points): 13 s on 16 vCPUs (Intel Xeon).", "Our DFT code, r²SCAN DFPT Γ-point phonons, permittivity and Born charges with their ground state (32 atoms, 24 k-points, further k-points of its own for the field's response): 65 s on 16 vCPUs (AMD EPYC).", "pydefect, finite-size charge corrections, 17 runs: 2 to 4 s each on 4 vCPUs, summing to 46 s.", "Its runs, timed or not, include those on the perfect crystal, and the semilocal search for the defect's structures."]}}